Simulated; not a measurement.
{"formula": "CdAs2", "space_group": "I4_122", "property": "point defect", "of": {"defect": "C on As's site"}, "method": {"name": "HSE06 supercell at one k-point, with the atoms held where r²SCAN+rVV10 left them after a search in PBEsol, and corrected for its size", "program": "VASP 6.6.1, with our DFT code for the band gap and the permittivities, and pydefect 0.10.1 for the correction", "known_error": "Only two deep acceptors' levels were checked, which were 0.06 and 0.13 eV deeper than measured."}, "notes": ["Charges from +3 to −1 were calculated, in a supercell of 48 atoms whose images lie 11.3 Å apart. There, at one mean-value k-point, away from Γ, VASP relaxed 16 defect structures with PBEsol, and then, with r²SCAN+rVV10, the best at each charge that the defect held. A relaxation stops, often at its first step in the second functional, once it is predicted to gain under 4 meV more in the first or 8 meV in the second, and that gain is counted. One that runs out of steps may have up to 50 meV left. The size correction (after Kumagai and Oba) uses a static permittivity of 17.2 to 18.6 by axis.", "Only the nearest neighbours are listed, so longer bonds may be left out."], "caution": "Some of these results are doubtful; see the notes after them.", "values": {"host_band_gap_eV": 0.93, "stable_charges": null, "transition_levels": null}, "structure": {"cell": {"a": 7.981, "c": 4.691}, "sites": [["Cd", "4a", 0, 0, 0], ["As", "8f", 0.4396, 0.25, 0.125]], "relaxed_in": "r²SCAN+rVV10", "starting_structure": "a calculated one from the Materials Project"}, "ground_state": {"method": "r²SCAN+rVV10", "program": "our DFT code", "energy_above_hull_meV_per_atom": 0, "magnetic_order": "none"}, "notes_on_the_results": {"notes": ["VASP then ran HSE06 on five of the defect's structures and on the perfect cell, with the atoms held. Those are the states that were stable in r²SCAN or might become so, and the hybrid hasn't tested any other charge. The valence-band top is the perfect cell's highest level, moved by r²SCAN's step from its k-point to the true top, and the gap of 0.9 eV is HSE06's by our DFT code.", "A charge of +2 or +3 isn't counted, since its last carriers may belong to the host, and stay near the defect only in so small a cell. But it may be a real state of the defect.", "As the Fermi level rises through the gap, the defect's charge seems to go from +3 to +2, then −1. (+3/+2) isn't settled, and came out 0.04 eV above the valence-band top and 0.89 eV below the conduction-band bottom. (+2/−1) isn't settled, and came out 0.10 eV above the valence-band top and 0.83 eV below the conduction-band bottom. It takes more than one electron at once, but there the charge +1 lies 0.03 eV higher and 0 lies 0.09 eV higher by a hydrogen-like estimate, so near that a negative U isn't shown.", "Counting from the valence-band top, the study from r²SCAN+rVV10's energies, in the same gap, has (0/−1) shallow, about 0.01 eV from the valence-band top by a hydrogen-like model.", "At a charge of −1, it has 2 As at 1.98 Å and 2 Cd at 2.30 Å, where As had 2 As at 2.44 Å and 2 Cd at 2.70 Å, and lies 0.3 Å off the site. At a charge of +2, with one unpaired electron and 43% of the atoms' spin on one As, it has 3 As at 1.87 to 1.96 Å and 1 Cd at 2.84 Å, where As had 2 As at 2.44 Å and 2 Cd at 2.70 Å, and lies 0.5 Å off the site, and one As atom has moved 2.7 Å towards the defect's site. At a charge of +3, it has 3 As at 1.86 to 1.97 Å, where As had 2 As at 2.44 Å and 2 Cd at 2.70 Å, and lies 0.4 Å off the site, and one As atom has moved 3.0 Å towards the defect's site.", "In HSE06 some of the charge is in a band at a charge of 0, so that state is left out.", "That near the valence-band top, and at so high a charge, (+3/+2) and (+2/−1) may not lie in the gap at all, given the error of the correction for the cell's size.", "These further numbers aren't settled. A state at a charge of 0 isn't counted, since some of the charge is in a band. If it is counted, then by HSE06's own states, at +3, +2, +1, 0 and −1, (+2/0) lies 0.08 eV above the valence-band top, and (0/−1) lies 0.14 eV above the valence-band top. The energy of so spread a hole depends on the cell. At its one k-point, the perfect crystal's highest filled level lies 0.21 eV below the valence-band top, and the hole gains up to 0.11 eV by exchange with itself.", "The remaining notes are on the crystal's structure and ground state.", "At its size, the gap in r²SCAN+rVV10 is typically 20 to 40% too narrow, by our tests, and can be under half the real one."]}, "run_times": {"this_property": ["Our DFT code, r²SCAN single point, 2 runs (6 atoms): 3 s (81 k-points) and 14 s (256 k-points) on 4 vCPUs (AMD EPYC).", "Our DFT code, r²SCAN single point with band energies, 3 runs (6 atoms): from 12 s (160 k-points, bands at 6 k-points) to 20 s (160 k-points, bands at 84 k-points) on 4 vCPUs (AMD EPYC), summing to 46 s.", "Our DFT code, HSE06 single point with band energies (6 atoms, 6×6×6 k-mesh, bands at 3 k-points): 85 s on 16 vCPUs (AMD EPYC).", "Our DFT code, r²SCAN DFPT Γ-point phonons, permittivity and Born charges with their ground state (6 atoms, 160 k-points, 1,215-point k-mesh for the density and further k-points of its own for the field's response): 59 s on 16 vCPUs (AMD EPYC).", "pydefect, finite-size charge corrections, 21 runs: 2 s each on 4 vCPUs (Intel Xeon), summing to 42 s.", "Its runs, timed or not, include those on the perfect crystal, and the semilocal search for the defect's structures."]}}